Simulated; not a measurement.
{"formula": "Na3NpO4", "space_group": "Fmmm", "property": "band gap", "method": {"name": "HSE06, without phonons or spin–orbit coupling", "program": "dft", "known_error": "We have no test on such magnets, and in our tests on four magnetic dioxides of actinides HSE06 missed the measured gap by 0.3 eV on average."}, "notes": ["Whether the gap is direct is judged in the zone of the magnetic cell, which is twice as large as the crystal's primitive cell and folds its bands.", "Spin–orbit coupling, which is left out, splits a partly filled f shell, and may change this gap markedly.", "The remaining notes are on the crystal's structure and ground state.", "A partly filled 5f shell has several states in r²SCAN, and a calculation can end in one that is up to 0.1 eV per atom above the lowest, with another gap and another ranking of the magnetic orders.", "The ground state's moments on neptunium are the spins alone, without the orbital moments that spin–orbit coupling brings. The real moments on neptunium, and their order, may be quite different, or they may vanish.", "r²SCAN puts the filled 5f levels of neptunium too high and the empty ones too low, so the real gap may be much wider than r²SCAN's, as it was by 1.5 to 2 eV in our tests of three dioxides.", "r²SCAN can choose the wrong magnetic order, or give one to a crystal that really has none."], "caution": "The crystal's structure or ground state is in some doubt; see the notes after the results.", "values": {"band_gap_eV": 3.22, "gap_type": "direct", "least_direct_gap_eV": 3.22, "band_gap_with_spin_orbit_eV": null}, "structure": {"cell": {"a": 6.652, "b": 9.512, "c": 13.35}, "sites": [["Na", "8e", 0.25, 0.25, 0], ["Na", "8f", 0.25, 0.25, 0.25], ["Na", "8i", 0, 0, 0.1172], ["Np", "8i", 0, 0, 0.3688], ["O", "8d", 0.25, 0, 0.25], ["O", "8g", 0.2781, 0, 0], ["O", "16m", 0, 0.2071, 0.3724]], "relaxed_in": "r²SCAN", "starting_structure": "a measured one from the Crystallography Open Database"}, "ground_state": {"method": "r²SCAN", "program": "dft", "energy_above_hull_meV_per_atom": 0, "band_gap_eV": 1.14, "band_gap_with_spin_orbit_eV": 1.01, "magnetic_order": "antiferromagnetic"}, "notes_on_the_results": {"notes": ["HSE06 with spin–orbit coupling isn't set up here for magnets. The change that the coupling makes in r²SCAN would leave a gap of 3.09 eV, but what it does to this partly filled shell there needn't hold in HSE06.", "The remaining notes are on the crystal's structure and ground state.", "In its magnetic order, a distortion strains the crystal by up to 0.4%, which is averaged out in the structure that is given.", "The ground state's band edges weren't searched for again with spin–orbit coupling, so its gap with that may be too wide."]}, "run_times": {"this_property": ["HSE06 single point with band energies, 2 runs (32 atoms, 18 k-points, bands at 9 k-points, spin-polarised): 21 to 29 min each on 16 vCPUs (AMD EPYC).", "PBEsol+U single point, 2 runs (32 atoms, 8 k-points, spin-polarised): 28 to 52 s each on 4 vCPUs (AMD EPYC).", "PBEsol+U search for the lowest filling of the orbitals (32 atoms, 8 k-points, spin-polarised, light settings): 2.3 min on 4 vCPUs (AMD EPYC).", "Together these used 13 vCPU-hours."]}}